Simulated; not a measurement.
{"formula": "Y5C", "space_group": "R-3m", "property": "phonon-limited electrical resistivity", "method": {"name": "An attempt at harmonic phonons and their coupling to each spin's electrons by linear response in PBEsol, without spin–orbit coupling", "program": "dft", "known_error": "It leaves out magnons and disorder of the spins, and in our tests it gave 0.24 to 0.79 times the measured resistivities of seven magnets that are ordered at 300 K, and Fe's current a polarisation of 21%, against 77% measured in a film (arXiv:2412.20531)."}, "notes": ["It's in PBEsol since we don't run r²SCAN's linear response on magnets.", "The remaining notes are on the crystal's structure and ground state.", "r²SCAN can give a metal moments that are too large, or that the real one lacks, and can choose the wrong order."], "structure": {"cell": {"a": 3.608, "c": 45.516}, "sites": [["Y", "3a", 0, 0, 0], ["Y", "6c", 0, 0, 0.1962], ["Y", "6c", 0, 0, 0.3975], ["C", "3b", 0, 0, 0.5]], "relaxed_in": "r²SCAN", "starting_structure": "a calculated one, made by putting other elements into a structure from the Materials Project or the Crystallography Open Database and relaxing it with the learned potential PET-OMat"}, "values": {"resistivity_300K_microohm_cm": null}, "ground_state": {"method": "r²SCAN", "program": "dft", "energy_above_hull_meV_per_atom": 31, "magnetic_order": "antiferromagnetic"}, "notes_on_the_results": {"notes": ["No value is given. PBEsol loses its moments, so the response would be of another state than the ground state's. Either state may be the real one."]}, "run_times": {"this_property": ["PBEsol single point, 3 runs (6 atoms): from 6 s (675 k-points) to 26 s (675 k-points, spin-polarised) on 4 vCPUs (Intel Xeon), summing to 40 s.", "PBEsol relaxation (6 atoms, 200 k-points, 5 steps): 8 s on 4 vCPUs (Intel Xeon).", "Together these used 3.2 vCPU-minutes."]}}